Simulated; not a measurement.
{"material": "amorphous SiO₂/largely crystalline HfO₂ with an oxide layer of 75% Sr and 25% Ti", "family": "dipole layers between amorphous silica and largely crystalline hafnia", "design": {"dopant": "Ti", "codopant": "Sr", "share": 75}, "added_cations_1e14_per_cm2": {"Sr": 5.44, "Ti": 1.81}, "method": "Learned potentials made this structure. NEP89 quenched the two films, and PET-MAD relaxed them, and then, with every mass set to 25 u, melted the middle of the stack at 5000 K, held it at 3200 K for 4.5 ps, cooled it to 1400 K in 9 ps and then to 100 K, and relaxed it. r²SCAN at 500 eV (PAW, Γ point, dipole correction) then relaxed it for up to 12 steps, towards 0.12 eV/Å. Atoms tagged 0 stayed where the potentials put them, and those tagged 2 moved as one body. The undoped stacks' and crystalline oxides' values were calculated beforehand in the DFT code, with the same PAW files. A threshold shift is the vacuum step of a blank, which is the same stack with a layer of HfO₂, less this stack's.", "check_against_measurements": "This method missed its check: for six elements, differences between mean shifts were 0.32 V off, where 0.25 was allowed and predicting no change gives 0.44. That supports a large change's direction, and not its size. The other quantities are unchecked. Measured with Sr alone, in other stacks: the most negative of five caps of unknown dose (Kirsch et al., Applied Physics Letters, 2008), whose shifts were 0.25 to 0.6 V in size (Sivasubramani et al., VLSI Symposium 2007). Measured with Ti alone, in other stacks: about +0.25 V for 1 nm of its oxide (Maeng et al., Applied Physics Letters 96, 082905, 2010).", "limits": "There is no silicon channel, gate metal or fixed charge, and the layer was put at the interface by hand. The potentials have no explicit long-range electrostatics. PET-MAD's energies favour large dipoles more than r²SCAN's do, so it probably exaggerates differences between layers. The slab's free faces can set its gap. The melt's height is fixed by an assumed volume for each oxide, which the added thickness mostly repeats.", "note": "This is one small glass. Its step scatters from glass to glass by 0.6 to 1.2 V, depending on the layer, so only the mean of many is a prediction. A state's shares are as the DFT code divides it among the atoms, and another division would give other shares.", "zero_of_the_shifts": "The blank only adds HfO₂ to HfO₂, which should shift nothing, yet its vacuum step lies 0.26 ± 0.05 V from that of the stack with no layer, for an unknown cause. So the zero of these shifts is unsure by about that much, and those from the blank were mostly more negative than the measured ones.", "threshold_shift_of_all_cells_V": {"mean": -0.927, "standard_error": 0.08, "cells": 128, "mean_from_the_stack_with_no_layer": -0.662}, "r2SCAN": {"vacuum_step_hafnia_less_silica_eV": -1.585, "slab_gap_eV": 3.981, "highest_filled_state_shares": {"O": 0.95, "Si": 0.02, "Hf": 0.01, "Sr": 0.01, "Ti": 0.0}, "lowest_empty_state_shares": {"O": 0.21, "Si": 0.01, "Hf": 0.05, "Sr": 0.01, "Ti": 0.72}, "threshold_shift_V": 0.246, "largest_force_left_eV_per_angstrom": 0.067, "dopants": {"Sr": {"effective_coordination_number": 5.46, "oxygen_bond_angstrom": 2.531, "share_of_its_oxygens_on_Si": 0.46, "share_of_its_oxygens_on_Hf": 0.54}, "Ti": {"effective_coordination_number": 4.54, "oxygen_bond_angstrom": 1.878, "share_of_its_oxygens_on_Si": 0.6, "share_of_its_oxygens_on_Hf": 0.3}}, "Si_O_Si_bridges": 43, "oxygens_on_one_Si": 10, "O_O_bonds": 0}, "structure_from_the_learned_potentials": {"cell_angstrom": [10.5, 10.5, 30.0], "elements": "O Si O O O O Si O O O Si O O O Si O O Si O Si O Si O O O Si O Si Si O Si Si O O O O Si O O O O O Si O O O O O Si Si Si Si O O O O O O O O Si O O Si Si Si O O Si O Si O Hf O O O Hf Hf Hf O O O Hf Hf O O O Hf Hf O O Hf O O O O Hf O O Hf Hf Hf O O O O O O Hf O Hf O O O O O Hf O Hf Hf O Hf O Hf O O O O O O Hf O Hf O O O O O Hf Hf O O O O Sr O O Sr Ti O Sr Sr O O Ti O O Sr O Sr O O", "tags": "101011110110010110111010100010111101110000100001001010100100000101101100222222211122122112121111122112221122211121212121212121212211221212111211111111111111111111", "positions_angstrom": [[8.276, 3.591, 14.781], [9.276, 6.598, 9.2], [4.341, 8.056, 11.193], [2.996, 5.014, 5.483], [10.014, 0.275, 12.975], [6.982, 6.002, 14.848], [3.706, 7.133, 12.391], [1.047, 9.369, 14.422], [1.563, 6.036, 7.214], [8.958, 6.39, 10.767], [6.307, 7.012, 13.794], [9.256, 2.443, 7.768], [2.486, 1.594, 9.208], [8.999, 9.466, 15.108], [8.118, 1.306, 7.657], [8.099, 0.944, 11.445], [2.093, 3.391, 11.203], [5.619, 5.34, 8.754], [5.776, 10.317, 10.743], [4.276, 9.642, 10.814], [2.919, 8.018, 13.45], [3.418, 9.474, 7.737], [6.166, 0.624, 14.967], [8.483, 7.932, 8.682], [5.948, 2.437, 10.875], [4.455, 5.193, 6.186], [5.246, 6.572, 5.824], [1.819, 4.564, 6.551], [9.584, 1.398, 11.907], [4.248, 5.209, 7.844], [5.481, 9.741, 15.37], [1.38, 2.505, 10.059], [2.851, 5.885, 11.772], [2.308, 4.194, 13.807], [0.328, 7.123, 9.147], [7.351, 7.25, 12.581], [10.014, 9.387, 13.875], [9.414, 2.878, 12.59], [0.644, 3.569, 9.055], [4.739, 2.2, 7.9], [10.146, 8.079, 6.773], [4.772, 8.794, 7.162], [8.885, 6.835, 12.333], [6.522, 4.073, 8.235], [7.016, 1.912, 6.623], [3.622, 9.763, 9.34], [6.17, 6.789, 8.282], [7.021, 4.175, 12.435], [5.922, 2.996, 7.144], [5.887, 7.631, 6.909], [6.762, 1.078, 10.547], [8.675, 8.676, 7.256], [3.42, 10.378, 11.983], [8.685, 10.321, 7.305], [0.225, 1.554, 10.745], [0.257, 4.085, 6.448], [2.465, 3.141, 7.072], [9.804, 8.054, 12.884], [2.119, 8.528, 7.59], [7.323, 1.287, 9.072], [10.026, 3.853, 7.901], [3.101, 0.407, 7.004], [5.366, 3.873, 5.884], [2.811, 4.346, 12.315], [0.922, 7.451, 7.653], [8.431, 4.015, 13.223], [9.263, 5.437, 13.149], [9.201, 5.213, 8.302], [5.752, 3.922, 11.448], [5.551, 5.109, 10.351], [3.167, 1.871, 7.752], [7.318, 8.254, 6.419], [9.696, 2.425, 22.987], [8.342, 9.429, 24.448], [3.091, 5.925, 24.457], [8.341, 5.924, 24.449], [9.709, 5.924, 22.98], [7.04, 4.172, 24.086], [9.709, 9.426, 22.979], [9.373, 6.003, 20.822], [1.23, 7.314, 19.488], [6.723, 7.719, 18.873], [1.794, 7.674, 24.087], [7.046, 7.675, 24.079], [1.281, 9.488, 17.478], [8.283, 0.689, 22.497], [5.892, 2.427, 24.515], [0.13, 2.62, 18.943], [8.141, 7.704, 20.372], [3.033, 4.167, 22.506], [1.305, 4.477, 19.42], [1.787, 0.677, 24.094], [1.792, 9.654, 20.368], [4.284, 0.585, 18.768], [6.804, 5.72, 20.361], [6.996, 9.566, 20.507], [5.642, 9.495, 18.945], [0.639, 2.425, 24.517], [5.562, 4.172, 22.702], [5.556, 2.362, 18.24], [3.053, 4.014, 20.296], [4.457, 5.925, 22.985], [0.313, 4.172, 22.704], [5.901, 5.93, 24.507], [3.846, 9.77, 15.223], [1.062, 5.985, 16.897], [3.045, 7.677, 22.503], [5.561, 0.679, 22.703], [4.445, 2.426, 22.994], [6.9, 0.624, 18.48], [3.153, 0.666, 20.417], [3.844, 5.938, 20.731], [5.902, 9.424, 24.509], [4.564, 4.129, 18.975], [5.572, 7.677, 22.691], [2.473, 1.21, 14.251], [7.04, 0.678, 24.086], [9.491, 2.446, 20.851], [4.456, 9.427, 22.987], [0.263, 9.262, 19.085], [3.083, 2.428, 24.475], [2.906, 7.832, 20.378], [8.284, 4.166, 22.498], [8.125, 4.182, 20.456], [0.65, 5.928, 24.511], [9.471, 9.318, 20.845], [3.09, 9.428, 24.459], [1.966, 2.045, 19.575], [0.313, 0.679, 22.704], [3.032, 0.689, 22.508], [5.387, 6.094, 18.977], [4.124, 7.752, 18.767], [1.788, 4.172, 24.093], [8.333, 2.427, 24.466], [9.358, 7.77, 18.646], [0.324, 7.676, 22.694], [4.332, 2.398, 16.768], [8.296, 7.677, 22.493], [8.097, 0.784, 20.242], [0.006, 5.913, 18.5], [9.7, 0.666, 18.918], [0.649, 9.422, 24.51], [6.971, 2.567, 20.11], [8.915, 5.587, 16.82], [2.356, 1.012, 16.739], [4.148, 2.399, 20.936], [7.063, 3.125, 17.136], [0.429, 4.295, 15.28], [2.663, 10.062, 13.678], [5.789, 9.276, 16.902], [2.341, 7.827, 16.04], [4.538, 2.459, 14.436], [0.307, 2.484, 17.006], [4.406, 3.821, 12.334], [7.45, 4.758, 16.274], [6.062, 8.441, 14.528], [9.314, 4.18, 18.859], [7.84, 7.839, 16.549], [4.949, 6.412, 13.19], [8.328, 1.213, 16.117], [6.112, 5.655, 17.23], [4.313, 9.401, 20.825]]}, "structure_after_r2SCAN": {"cell_angstrom": [10.5, 10.5, 30.0], "elements": "O Si O O O O Si O O O Si O O O Si O O Si O Si O Si O O O Si O Si Si O Si Si O O O O Si O O O O O Si O O O O O Si Si Si Si O O O O O O O O Si O O Si Si Si O O Si O Si O Hf O O O Hf Hf Hf O O O Hf Hf O O O Hf Hf O O Hf O O O O Hf O O Hf Hf Hf O O O O O O Hf O Hf O O O O O Hf O Hf Hf O Hf O Hf O O O O O O Hf O Hf O O O O O Hf Hf O O O O Sr O O Sr Ti O Sr Sr O O Ti O O Sr O Sr O O", "tags": "101011110110010110111010100010111101110000100001001010100100000101101100222222211122122112121111122112221122211121212121212121212211221212111211111111111111111111", "positions_angstrom": [[8.236, 3.556, 14.7], [9.276, 6.598, 9.2], [4.358, 8.015, 11.129], [2.996, 5.014, 5.483], [10.005, 0.27, 12.947], [6.95, 5.988, 14.748], [3.682, 7.097, 12.302], [1.016, 9.328, 14.382], [1.563, 6.036, 7.214], [8.959, 6.359, 10.75], [6.269, 6.988, 13.692], [9.256, 2.443, 7.768], [2.486, 1.594, 9.208], [8.952, 9.445, 15.042], [8.118, 1.306, 7.657], [8.08, 0.939, 11.451], [2.05, 3.349, 11.209], [5.619, 5.34, 8.754], [5.819, 10.252, 10.711], [4.311, 9.607, 10.786], [2.866, 7.976, 13.345], [3.418, 9.474, 7.737], [6.118, 0.588, 14.861], [8.483, 7.932, 8.682], [5.899, 2.384, 10.86], [4.455, 5.193, 6.186], [5.246, 6.572, 5.824], [1.819, 4.564, 6.551], [9.576, 1.387, 11.872], [4.248, 5.209, 7.844], [5.428, 9.706, 15.255], [1.361, 2.483, 10.044], [2.832, 5.855, 11.669], [2.302, 4.216, 13.768], [0.328, 7.123, 9.147], [7.324, 7.237, 12.496], [9.993, 9.373, 13.832], [9.424, 2.883, 12.524], [0.644, 3.569, 9.055], [4.739, 2.2, 7.9], [10.146, 8.079, 6.773], [4.772, 8.794, 7.162], [8.864, 6.825, 12.298], [6.522, 4.073, 8.235], [7.016, 1.912, 6.623], [3.622, 9.763, 9.34], [6.17, 6.789, 8.282], [7.01, 4.145, 12.367], [5.922, 2.996, 7.144], [5.887, 7.631, 6.909], [6.755, 1.049, 10.536], [8.675, 8.676, 7.256], [3.483, 10.358, 11.956], [8.685, 10.321, 7.305], [0.198, 1.515, 10.694], [0.257, 4.085, 6.448], [2.465, 3.141, 7.072], [9.777, 8.051, 12.833], [2.119, 8.528, 7.59], [7.323, 1.287, 9.072], [10.026, 3.853, 7.901], [3.101, 0.407, 7.004], [5.366, 3.873, 5.884], [2.788, 4.337, 12.269], [0.922, 7.451, 7.653], [8.415, 3.997, 13.154], [9.232, 5.429, 13.118], [9.201, 5.213, 8.302], [5.726, 3.882, 11.41], [5.538, 5.092, 10.34], [3.167, 1.871, 7.752], [7.318, 8.254, 6.419], [9.57, 2.382, 22.815], [8.215, 9.385, 24.276], [2.964, 5.881, 24.285], [8.214, 5.881, 24.277], [9.582, 5.88, 22.808], [6.913, 4.129, 23.914], [9.582, 9.382, 22.807], [9.277, 5.955, 20.65], [1.121, 7.268, 19.362], [6.62, 7.675, 18.735], [1.668, 7.631, 23.915], [6.919, 7.632, 23.907], [1.254, 9.425, 17.367], [8.156, 0.645, 22.325], [5.765, 2.383, 24.343], [0.044, 2.568, 18.788], [8.048, 7.658, 20.205], [2.906, 4.124, 22.334], [1.203, 4.416, 19.279], [1.66, 0.633, 23.922], [1.692, 9.614, 20.216], [4.199, 0.54, 18.604], [6.71, 5.661, 20.188], [6.9, 9.526, 20.356], [5.552, 9.457, 18.8], [0.512, 2.382, 24.345], [5.435, 4.129, 22.53], [5.454, 2.318, 18.095], [2.964, 3.972, 20.126], [4.33, 5.882, 22.813], [0.186, 4.129, 22.532], [5.774, 5.887, 24.335], [3.795, 9.745, 15.123], [1.006, 5.936, 16.794], [2.919, 7.634, 22.331], [5.434, 0.636, 22.531], [4.318, 2.383, 22.822], [6.815, 0.583, 18.331], [3.052, 0.622, 20.241], [3.752, 5.897, 20.565], [5.776, 9.38, 24.337], [4.468, 4.094, 18.81], [5.445, 7.633, 22.519], [2.416, 1.176, 14.135], [6.913, 0.634, 23.914], [9.394, 2.39, 20.681], [4.33, 9.383, 22.815], [0.173, 9.217, 18.929], [2.956, 2.384, 24.303], [2.806, 7.792, 20.203], [8.157, 4.122, 22.326], [8.024, 4.127, 20.285], [0.523, 5.885, 24.339], [9.366, 9.285, 20.68], [2.964, 9.384, 24.287], [1.895, 1.998, 19.365], [0.186, 0.636, 22.532], [2.905, 0.645, 22.336], [5.287, 6.053, 18.824], [4.009, 7.702, 18.58], [1.661, 4.129, 23.921], [8.206, 2.383, 24.294], [9.264, 7.73, 18.49], [0.197, 7.632, 22.522], [4.231, 2.367, 16.633], [8.17, 7.634, 22.321], [8.01, 0.73, 20.074], [-0.085, 5.862, 18.369], [9.61, 0.609, 18.742], [0.522, 9.379, 24.338], [6.872, 2.52, 19.965], [8.843, 5.558, 16.711], [2.261, 0.966, 16.594], [4.044, 2.353, 20.765], [6.963, 3.083, 17.005], [0.385, 4.264, 15.175], [2.626, 10.024, 13.588], [5.737, 9.223, 16.772], [2.333, 7.754, 15.945], [4.503, 2.398, 14.322], [0.21, 2.43, 16.856], [4.374, 3.8, 12.282], [7.382, 4.716, 16.167], [6.002, 8.424, 14.393], [9.22, 4.116, 18.698], [7.773, 7.8, 16.429], [4.912, 6.368, 13.111], [8.277, 1.185, 16.008], [6.027, 5.615, 17.09], [4.214, 9.358, 20.649]]}, "run_times": ["melt and quench of 2 cells with the learned potential PET-MAD, 64 runs (162 atoms): 2,042 to 5,028 s each on 4 vCPUs (AMD EPYC, Intel Xeon).", "r²SCAN relaxation, 128 runs (162 atoms): 118 to 1,230 s each on 16 vCPUs (AMD EPYC, Intel Xeon).", "HSE06 single point, 4 runs (162 atoms): 370 to 527 s each on 16 vCPUs (AMD EPYC)."]}